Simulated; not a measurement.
{"formula": "Ti3BrCl7", "space_group": "P1", "property": "band gap", "method": {"name": "HSE06, without phonons or spin–orbit coupling", "program": "dft", "known_error": "In our tests on 44 magnetic insulators of 3d metals, HSE06 missed the measured gap, mostly an edge of absorption, by 0.7 eV on average, and was usually too wide."}, "notes": ["Whether the gap is direct is judged in the zone of the magnetic cell, which is twice as large as the crystal's primitive cell and folds its bands.", "HSE06 can hold up moments and open a false gap in a compound that is really a metal, as many with one d electron or a mixed valence are.", "The remaining notes are on the crystal's structure and ground state.", "r²SCAN+U+rVV10 can choose the wrong magnetic order, or give one to a crystal that really has none.", "With a U, an order of the d orbitals can distort a crystal far more than it really does."], "caution": "The crystal's structure or ground state is in some doubt; see the notes after the results.", "structure": {"cell": {"a": 5.943, "b": 7.085, "c": 7.153, "alpha": 60.85, "beta": 89.98, "gamma": 89.83}, "sites": [["Ti", "1a", 0, 0, 0], ["Ti", "1a", 0.0005, 0.0129, 0.4933], ["Ti", "1a", 0.9984, 0.5266, 0.995], ["Br", "1a", 0.7266, 0.183, 0.1648], ["Cl", "1a", 0.221, 0.3402, 0.8498], ["Cl", "1a", 0.2234, 0.3449, 0.3261], ["Cl", "1a", 0.2288, 0.8502, 0.3348], ["Cl", "1a", 0.2527, 0.8467, 0.8204], ["Cl", "1a", 0.7598, 0.679, 0.1563], ["Cl", "1a", 0.7716, 0.6865, 0.6674], ["Cl", "1a", 0.773, 0.1636, 0.665]], "relaxed_in": "r²SCAN+U+rVV10 (U = 1.4 eV on Ti)", "starting_structure": "a calculated one from the Alexandria database"}, "values": {"band_gap_eV": 1.53, "gap_type": "indirect, but nearly direct", "least_direct_gap_eV": 1.55, "sizes_of_the_largest_moments_within_atomic_spheres_μB": {"Ti": 1.3}}, "ground_state": {"method": "r²SCAN+U+rVV10", "program": "dft", "energy_above_hull_meV_per_atom": 7, "band_gap_eV": 1.0, "magnetic_order": "antiferromagnetic"}, "notes_on_the_results": {"notes": ["The remaining notes are on the crystal's structure and ground state.", "The crystal's relaxation began in space group P3m1 with 11 atoms in the primitive cell, and didn't keep that symmetry.", "Against the structure on which the magnetic orders were first compared, the lowest one's relaxation strains the crystal by up to 1.1% and shifts atoms by up to 0.13 Å."]}, "run_times": {"this_property": ["HSE06 single point with band energies (22 atoms, 18 k-points, bands at 9 k-points, spin-polarised): 87 s on 32 vCPUs (Intel Xeon)."]}}